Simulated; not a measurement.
{"material": "amorphous SiO₂/largely crystalline HfO₂ with an oxide layer of 50% Sc and 50% Zr", "family": "dipole layers between amorphous silica and largely crystalline hafnia", "design": {"dopant": "Sc", "codopant": "Zr", "share": 50}, "added_cations_1e14_per_cm2": {"Sc": 3.63, "Zr": 3.63}, "method": "Learned potentials made this structure. NEP89 quenched the two films, and PET-MAD relaxed them, and then, with every mass set to 25 u, melted the middle of the stack at 5000 K, held it at 3200 K for 4.5 ps, cooled it to 1400 K in 9 ps and then to 100 K, and relaxed it. r²SCAN at 500 eV (PAW, Γ point, dipole correction) then relaxed it for up to 12 steps, towards 0.12 eV/Å. Atoms tagged 0 stayed where the potentials put them, and those tagged 2 moved as one body. The undoped stacks' and crystalline oxides' values were calculated beforehand in the DFT code, with the same PAW files. A threshold shift is the vacuum step of a blank, which is the same stack with a layer of HfO₂, less this stack's.", "check_against_measurements": "This method missed its check: for six elements, differences between mean shifts were 0.32 V off, where 0.25 was allowed and predicting no change gives 0.44. That supports a large change's direction, and not its size. The other quantities are unchecked. Measured with Sc alone, in other stacks: −0.05 V for a whole film of its oxide, with fixed charge taken out (Adachi et al., ECS Transactions 11(4), 157, 2007). No measured shift was compared for Zr.", "limits": "There is no silicon channel, gate metal or fixed charge, and the layer was put at the interface by hand. The potentials have no explicit long-range electrostatics. PET-MAD's energies favour large dipoles more than r²SCAN's do, so it probably exaggerates differences between layers. The slab's free faces can set its gap. The melt's height is fixed by an assumed volume for each oxide, which the added thickness mostly repeats.", "note": "This is one small glass. Its step scatters from glass to glass by 0.6 to 1.2 V, depending on the layer, so only the mean of many is a prediction. A state's shares are as the DFT code divides it among the atoms, and another division would give other shares.", "zero_of_the_shifts": "The blank only adds HfO₂ to HfO₂, which should shift nothing, yet its vacuum step lies 0.26 ± 0.05 V from that of the stack with no layer, for an unknown cause. So the zero of these shifts is unsure by about that much, and those from the blank were mostly more negative than the measured ones. This layer's mean shift is negative from the blank and positive from the stack with no layer, so the calculation doesn't show which way it moves a threshold.", "threshold_shift_of_all_cells_V": {"mean": -0.01, "standard_error": 0.059, "cells": 127, "mean_from_the_stack_with_no_layer": 0.251}, "r2SCAN": {"vacuum_step_hafnia_less_silica_eV": -1.819, "slab_gap_eV": 4.049, "highest_filled_state_shares": {"O": 0.94, "Si": 0.03, "Hf": 0.01, "Zr": 0.0, "Sc": 0.02}, "lowest_empty_state_shares": {"O": 0.33, "Si": 0.0, "Hf": 0.2, "Zr": 0.12, "Sc": 0.35}, "threshold_shift_V": 0.764, "largest_force_left_eV_per_angstrom": 0.809, "dopants": {"Sc": {"effective_coordination_number": 5.27, "oxygen_bond_angstrom": 2.084, "share_of_its_oxygens_on_Si": 0.06, "share_of_its_oxygens_on_Hf": 0.83}, "Zr": {"effective_coordination_number": 4.47, "oxygen_bond_angstrom": 2.027, "share_of_its_oxygens_on_Si": 0.44, "share_of_its_oxygens_on_Hf": 0.56}}, "Si_O_Si_bridges": 42, "oxygens_on_one_Si": 12, "O_O_bonds": 0}, "structure_from_the_learned_potentials": {"cell_angstrom": [10.5, 10.5, 29.0], "elements": "O Si O O O Si Si Si Si O O Si O O Si O O Si O O O Si O O O O O Si Si Si O O O O O Si O Si O Si O O O Si Si O O O Si Si O O Si O Si O O O O O O Si O O Si O O O O O O Si Hf O O Hf O Hf O Hf O O Hf O Hf O O O O O Hf Hf Hf O O Hf O O O Hf O Hf O Hf O O O O Hf Hf Hf Hf O Hf O O O Hf O O O O O Hf O Hf O O O O Hf O O O O Hf O O O O O Hf O O Zr O O O O Sc O O Zr O O O O Sc O O O Sc Sc O Zr Zr", "tags": "0001011010000111101011011110001101000101110000011001111010000110010101112222112111222211111122212211222211112211122221122121221111122111212222111111111111111111111111", "positions_angstrom": [[9.705, 2.914, 5.293], [5.353, 4.503, 6.704], [2.316, 9.972, 5.818], [5.177, 4.139, 10.567], [0.91, 6.389, 7.634], [9.684, 6.723, 11.88], [5.208, 0.267, 11.984], [0.956, 6.766, 6.035], [2.135, 6.801, 11.811], [6.154, 0.969, 7.9], [7.594, 1.298, 5.731], [10.492, 2.656, 8.444], [0.578, 3.699, 7.348], [7.792, 8.828, 10.02], [4.083, 3.77, 9.381], [1.67, 6.907, 10.227], [1.81, 10.052, 10.472], [9.18, 1.547, 6.07], [5.321, 10.485, 10.325], [6.654, 5.392, 6.325], [1.638, 0.638, 15.758], [2.39, 9.783, 11.987], [1.204, 1.643, 8.822], [1.356, 9.989, 13.26], [8.723, 6.732, 13.216], [6.039, 1.532, 12.528], [7.65, 4.083, 10.998], [7.882, 5.614, 7.33], [3.874, 9.891, 6.355], [2.011, 6.292, 8.82], [0.699, 6.878, 12.54], [6.573, 6.369, 10.082], [5.508, 2.968, 6.187], [9.928, 4.915, 12.023], [10.183, 0.298, 5.72], [0.75, 9.684, 6.283], [4.953, 0.424, 5.652], [7.841, 7.271, 9.606], [9.308, 1.839, 7.668], [0.936, 0.778, 14.257], [9.838, 10.492, 9.991], [9.781, 0.522, 14.231], [0.666, 5.363, 5.211], [6.073, 1.426, 6.334], [3.725, 6.947, 6.517], [9.153, 5.271, 6.486], [5.13, 4.514, 8.325], [2.677, 4.658, 9.232], [9.22, 3.72, 11.138], [10.303, 4.247, 6.027], [4.221, 5.457, 6.06], [10.002, 3.478, 9.735], [0.814, 0.09, 9.301], [9.639, 8.569, 11.914], [6.622, 4.73, 9.919], [3.804, 10.355, 7.919], [8.1, 10.495, 12.098], [2.442, 7.147, 5.581], [4.506, 8.368, 6.28], [0.769, 9.697, 7.917], [0.193, 8.203, 5.818], [5.967, 8.867, 14.375], [5.556, 9.48, 12.942], [7.91, 7.113, 7.981], [4.909, 0.551, 8.868], [2.892, 8.227, 12.078], [7.689, 4.542, 8.551], [4.151, 2.132, 9.165], [3.37, 6.848, 8.113], [3.581, 0.366, 12.193], [9.177, 6.645, 10.322], [8.837, 9.658, 10.967], [0.857, 6.51, 23.35], [0.849, 2.508, 21.782], [0.857, 5.033, 21.966], [4.355, 1.256, 23.362], [9.849, 1.174, 19.264], [9.358, 9.964, 18.113], [2.606, 5.359, 23.782], [0.857, 2.442, 19.673], [7.771, 0.818, 17.978], [9.723, 6.482, 19.737], [6.104, 3.919, 22.256], [6.107, 0.108, 23.789], [0.853, 1.253, 23.362], [7.853, 10.286, 21.968], [6.028, 8.976, 20.093], [2.671, 3.647, 20.135], [2.612, 8.543, 16.067], [4.611, 1.123, 17.569], [6.134, 4.932, 18.439], [4.275, 2.246, 19.534], [7.855, 6.509, 23.353], [4.352, 7.757, 21.775], [0.855, 10.288, 21.961], [0.929, 7.732, 19.668], [2.604, 2.55, 23.736], [7.85, 2.509, 21.776], [5.972, 6.423, 19.87], [9.802, 5.277, 14.342], [6.107, 7.799, 23.73], [7.854, 1.258, 23.36], [4.356, 10.284, 21.973], [2.605, 3.917, 22.26], [9.575, 3.591, 20.137], [9.547, 8.961, 20.004], [5.278, 7.396, 14.604], [4.304, 6.291, 17.829], [6.105, 9.171, 22.258], [9.604, 9.174, 22.246], [6.075, 10.178, 18.342], [2.581, 5.016, 18.505], [7.768, 6.059, 18.182], [4.356, 6.504, 23.357], [2.599, 7.802, 23.727], [9.597, 2.553, 23.738], [7.851, 7.759, 21.768], [9.402, 8.802, 14.11], [2.636, 8.866, 20.2], [9.606, 5.364, 23.78], [4.354, 5.033, 21.967], [6.138, 4.285, 16.434], [9.605, 7.804, 23.717], [4.301, 7.654, 19.714], [4.352, 2.505, 21.777], [2.604, 9.17, 22.252], [4.338, 8.981, 18.103], [0.93, 3.833, 18.227], [1.134, 6.481, 17.897], [7.907, 3.53, 18.171], [7.853, 7.449, 19.659], [9.606, 0.109, 23.778], [6.105, 5.358, 23.781], [9.761, 9.315, 16.267], [6.01, 1.13, 19.773], [7.931, 2.194, 19.611], [2.6, 0.107, 23.781], [6.762, 1.938, 15.286], [7.854, 5.036, 21.965], [0.857, 7.758, 21.764], [6.102, 2.55, 23.731], [9.603, 3.921, 22.261], [6.072, 3.639, 20.032], [7.661, 8.796, 18.141], [4.369, 7.802, 16.325], [4.216, 3.681, 18.068], [2.638, 6.356, 19.942], [9.365, 4.908, 16.292], [2.835, 5.424, 12.263], [7.952, 3.462, 16.052], [2.458, 1.258, 19.064], [9.249, 2.347, 11.947], [2.43, 3.844, 13.53], [7.56, 8.934, 14.515], [8.61, 3.568, 14.192], [5.434, 9.527, 15.823], [1.197, 4.774, 14.615], [0.78, 7.934, 16.507], [0.937, 9.245, 18.195], [3.835, 3.274, 14.787], [1.404, 2.131, 13.505], [9.587, 4.996, 18.34], [2.586, 10.416, 17.377], [10.317, 7.229, 14.999], [7.983, 1.654, 13.266], [5.073, 2.601, 16.09]]}, "structure_after_r2SCAN": {"cell_angstrom": [10.5, 10.5, 29.0], "elements": "O Si O O O Si Si Si Si O O Si O O Si O O Si O O O Si O O O O O Si Si Si O O O O O Si O Si O Si O O O Si Si O O O Si Si O O Si O Si O O O O O O Si O O Si O O O O O O Si Hf O O Hf O Hf O Hf O O Hf O Hf O O O O O Hf Hf Hf O O Hf O O O Hf O Hf O Hf O O O O Hf Hf Hf Hf O Hf O O O Hf O O O O O Hf O Hf O O O O Hf O O O O Hf O O O O O Hf O O Zr O O O O Sc O O Zr O O O O Sc O O O Sc Sc O Zr Zr", "tags": "0001011010000111101011011110001101000101110000011001111010000110010101112222112111222211111122212211222211112211122221122121221111122111212222111111111111111111111111", "positions_angstrom": [[9.705, 2.914, 5.293], [5.353, 4.503, 6.704], [2.316, 9.972, 5.818], [5.3, 4.107, 10.563], [0.91, 6.389, 7.634], [9.693, 6.921, 11.694], [5.075, 0.298, 11.893], [0.956, 6.766, 6.035], [2.131, 6.944, 11.741], [6.154, 0.969, 7.9], [7.594, 1.298, 5.731], [10.492, 2.656, 8.444], [0.578, 3.699, 7.348], [7.784, 8.821, 10.019], [4.142, 3.782, 9.408], [1.729, 7.076, 10.156], [1.737, 10.106, 10.461], [9.18, 1.547, 6.07], [5.232, 10.395, 10.293], [6.654, 5.392, 6.325], [1.332, 0.887, 15.619], [2.222, 9.944, 12.002], [1.204, 1.643, 8.822], [1.084, 10.258, 13.155], [8.568, 6.468, 12.722], [5.986, 1.551, 12.292], [7.812, 4.197, 11.058], [7.882, 5.614, 7.33], [3.874, 9.891, 6.355], [2.011, 6.292, 8.82], [0.654, 6.755, 12.367], [6.627, 6.377, 10.115], [5.508, 2.968, 6.187], [10.288, 4.537, 12.121], [10.183, 0.298, 5.72], [0.75, 9.684, 6.283], [4.953, 0.424, 5.652], [7.869, 7.265, 9.582], [9.308, 1.839, 7.668], [0.653, 1.046, 14.142], [9.768, 10.547, 9.941], [9.5, 0.829, 14.204], [0.666, 5.363, 5.211], [6.073, 1.426, 6.334], [3.725, 6.947, 6.517], [9.153, 5.271, 6.486], [5.13, 4.514, 8.325], [2.71, 4.678, 9.311], [9.337, 3.629, 11.155], [10.303, 4.247, 6.027], [4.221, 5.457, 6.06], [10.05, 3.503, 9.714], [0.771, 0.11, 9.271], [9.717, 8.61, 11.787], [6.732, 4.739, 9.977], [3.804, 10.355, 7.919], [8.123, 10.327, 12.237], [2.442, 7.147, 5.581], [4.506, 8.368, 6.28], [0.769, 9.697, 7.917], [0.193, 8.203, 5.818], [5.768, 8.776, 14.213], [5.463, 9.534, 12.831], [7.91, 7.113, 7.981], [4.909, 0.551, 8.868], [2.701, 8.398, 12.191], [7.689, 4.542, 8.551], [4.174, 2.133, 9.211], [3.37, 6.848, 8.113], [3.471, 0.467, 12.193], [9.288, 6.643, 10.161], [8.817, 9.691, 10.925], [0.387, 6.583, 22.944], [0.378, 2.581, 21.376], [0.386, 5.106, 21.56], [3.885, 1.329, 22.956], [9.405, 1.269, 18.889], [8.94, 10.057, 17.803], [2.136, 5.432, 23.376], [0.398, 2.531, 19.279], [7.337, 0.873, 17.629], [9.241, 6.576, 19.349], [5.634, 3.992, 21.85], [5.637, 0.18, 23.383], [0.383, 1.326, 22.956], [7.383, 10.359, 21.562], [5.586, 9.038, 19.678], [2.203, 3.742, 19.73], [2.188, 8.687, 15.718], [4.153, 1.173, 17.17], [5.637, 5.032, 18.06], [3.824, 2.303, 19.143], [7.385, 6.582, 22.947], [3.881, 7.83, 21.369], [0.385, 10.361, 21.555], [0.472, 7.784, 19.28], [2.133, 2.622, 23.331], [7.38, 2.582, 21.371], [5.49, 6.495, 19.493], [9.694, 5.385, 14.037], [5.637, 7.872, 23.324], [7.384, 1.33, 22.955], [3.886, 10.357, 21.568], [2.135, 3.99, 21.855], [9.096, 3.686, 19.723], [9.09, 9.046, 19.647], [4.862, 7.416, 14.327], [3.817, 6.361, 17.47], [5.634, 9.244, 21.852], [9.134, 9.246, 21.841], [5.654, 10.226, 17.9], [2.102, 5.079, 18.093], [7.284, 6.12, 17.81], [3.885, 6.577, 22.951], [2.128, 7.875, 23.322], [9.127, 2.626, 23.332], [7.38, 7.832, 21.362], [9.102, 9.206, 13.916], [2.182, 8.944, 19.802], [9.136, 5.437, 23.374], [3.884, 5.106, 21.561], [5.573, 4.528, 16.028], [9.135, 7.877, 23.312], [3.822, 7.722, 19.328], [3.881, 2.578, 21.371], [2.133, 9.243, 21.847], [3.871, 9.049, 17.737], [0.46, 3.897, 17.821], [0.656, 6.537, 17.529], [7.418, 3.607, 17.696], [7.368, 7.533, 19.261], [9.136, 0.182, 23.372], [5.635, 5.43, 23.375], [9.41, 9.459, 15.953], [5.547, 1.204, 19.35], [7.447, 2.295, 19.172], [2.13, 0.18, 23.375], [6.417, 2.178, 15.037], [7.384, 5.109, 21.559], [0.387, 7.831, 21.358], [5.632, 2.623, 23.326], [9.133, 3.994, 21.855], [5.624, 3.71, 19.628], [7.264, 8.86, 17.745], [3.899, 7.849, 15.984], [3.751, 3.73, 17.664], [2.166, 6.42, 19.546], [8.975, 5.172, 15.933], [2.922, 5.637, 12.181], [7.437, 3.885, 15.623], [2.016, 1.326, 18.765], [9.095, 2.139, 11.721], [2.06, 4.1, 13.258], [7.341, 8.587, 14.379], [8.377, 3.675, 13.898], [5.225, 9.481, 15.637], [1.132, 5.048, 14.638], [0.377, 7.994, 16.135], [0.495, 9.284, 17.856], [3.528, 3.264, 14.283], [1.061, 2.365, 13.358], [9.144, 5.096, 17.973], [2.208, 10.479, 17.142], [10.035, 7.481, 14.498], [7.812, 1.824, 13.142], [4.64, 2.733, 15.727]]}, "run_times": ["melt and quench of 2 cells with the learned potential PET-MAD, 64 runs (166 atoms): 2,042 to 5,586 s each on 4 vCPUs (AMD EPYC, Intel Xeon).", "r²SCAN relaxation, 128 runs (166 atoms): 121 to 901 s each on 16 vCPUs (AMD EPYC, Intel Xeon).", "HSE06 single point, 4 runs (166 atoms): 577 to 1,641 s each on 16 vCPUs (AMD EPYC, Intel Xeon)."]}